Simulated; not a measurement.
{"material": "amorphous Hf₅₅La₃₉Ti₆ oxide", "family": "amorphous high-κ oxides", "design": {"base": "Hf", "second": "La", "second_percent": 39, "third": "Ti", "third_percent": 6, "fourth": null, "fourth_percent": 0, "nitrogen": 0}, "nominal_atomic_percent": {"Hf": 19.61, "La": 13.9, "O": 64.35, "Ti": 2.14}, "method": "One cell of this glass, which learned potentials quenched from the melt and DFT then relaxed. One cell's values scatter about the glass's. Springs kept the hot anions from pairing. So fast a quench leaves more disorder than a real glass has, and the composition may really crystallise or unmix. VASP then calculated the cells in r²SCAN+rVV10 at one k-point, without spin. A cell counts as relaxed if no force is over 0.15 eV/Å. A learned potential proposes how the ions follow a strain or a field, and directions in which it slides are pinned. That can leave one cell's modulus a fifth too high. The moduli are Voigt's averages, an upper bound. Neighbours are counted within 1.32 times the cation's usual distance to its three nearest anions, and their means are over the cations. The mean bond length averages each kind of bond's median. The formation energy is from the elements' crystals and molecules, whose runs had their own cutoff and k-meshes, with no correction. The electrons' responses are plain r²SCAN's. The spectrum is of independent electrons on a finer mesh, with the empty bands raised by HSE06's shift. Tauc's line is fitted where α is 30,000 to 200,000 per cm, and no gap is given where it ends well below the cells' lowest transitions. The index is at 633 nm, from ε∞ in a finite field, with that spectrum's dispersion.", "check_against_measurements": {"summary": "Against measurements on dense films and bulk glasses of oxides and oxynitrides, this method's mean error, and its root-mean-square error in a change, were: density 1% low and 5% (45 cases); Young's modulus 18% low and 21% (29 cases); index 1% high and 3% (34 cases); dielectric constant κ 3% low and 37% (76 cases); Tauc gap 13% low and 23% (31 cases, and 1 with no value). Over amorphous materials of all sorts, they were 1% high and 2% for 50 bond lengths, and 1% high and 13% for 53 coordination numbers. No formation energy or thermal conductivity was compared.", "properties": {"density": {"bar": "met", "least_change_taken_as_resolved": "12%"}, "Young's modulus": {"bar": "missed, with an error in a change of 21% (23% among films), against a bar of 11% and 64% for predicting no change", "least_change_taken_as_resolved": "26%"}, "refractive index": {"bar": "missed, with an error in a change of 4.1% among films, against a bar of 3.5% and 19% for predicting no change", "least_change_taken_as_resolved": "7%"}, "dielectric constant κ": {"bar": "missed, with an error in a change of 37% (45% among films), against a bar of 15% and 90% for predicting no change", "least_change_taken_as_resolved": "57%"}, "Tauc gap": {"bar": "missed, with an error in a change of 23%, against a bar of 9% and 39% for predicting no change", "least_change_taken_as_resolved": "26%"}, "mean bond length": {"bar": "missed, with an error in a change of 2.7% among films, against a bar of 2% and 22% for predicting no change", "least_change_taken_as_resolved": "4%"}, "mean coordination number": {"bar": "missed, with an error in a change of 13% (15% among films), against a bar of 10% and 69% for predicting no change", "least_change_taken_as_resolved": "17%"}}}, "known_limit": "In the comparison with measurements, five of nine films with much La or Zr had a calculated κ of 1.6 to 1.8 times the measured one, though two of LaLuO₃ had a third too little. So a rise in κ that comes from adding either may not be real.", "atoms_in_the_cell": {"Hf": 20, "La": 14, "O": 65, "Ti": 2}, "density_g_per_cm3": 7.473, "youngs_modulus_gpa": 101.713, "mean_coordination": 6.278, "mean_bond_length_angstrom": 2.238, "formation_energy_ev_per_atom": -3.728, "static_dielectric_constant": 18.27, "refractive_index": 2.032, "tauc_gap_ev": 5.172, "bulk_modulus_gpa": 96.629, "shear_modulus_gpa": 38.395, "electronic_dielectric_constant": 4.012, "hse06_gap_between_levels_at_gamma_ev": 4.987, "failures": [], "structure_from_the_learned_potential": {"cubic_cell_side_angstrom": 11.436, "positions_angstrom": {"Hf": [[6.091, 2.704, 6.725], [2.169, 1.047, 1.024], [11.149, 3.819, 4.544], [2.053, 10.245, 10.068], [0.701, 0.768, 7.742], [10.083, 6.686, 3.087], [7.45, 11.201, 6.827], [9.76, 7.177, 9.115], [3.764, 4.897, 10.806], [7.807, 3.631, 3.414], [6.227, 5.468, 1.499], [4.192, 1.634, 9.909], [2.418, 3.765, 6.318], [1.135, 6.566, 0.057], [1.692, 0.983, 4.476], [1.8, 7.113, 4.147], [9.37, 2.075, 8.832], [11.343, 4.543, 8.333], [9.738, 10.344, 9.14], [9.359, 4.659, 0.611]], "La": [[2.312, 4.131, 2.271], [7.411, 8.661, 4.146], [7.744, 8.278, 0.325], [11.149, 9.741, 1.442], [5.142, 0.806, 3.474], [3.843, 11.136, 6.944], [7.084, 4.663, 9.581], [10.799, 9.258, 5.713], [7.979, 1.405, 0.598], [4.945, 5.871, 5.325], [3.974, 8.066, 1.549], [2.274, 7.189, 7.893], [5.926, 8.266, 8.292], [8.436, 5.628, 6.364]], "O": [[4.796, 3.594, 9.688], [0.754, 11.21, 5.912], [2.465, 0.645, 8.947], [3.199, 9.351, 8.624], [10.007, 0.415, 7.636], [6.449, 4.596, 7.372], [11.409, 2.448, 8.666], [0.148, 8.203, 3.375], [7.218, 10.547, 0.849], [5.86, 9.942, 6.741], [10.559, 6.206, 7.459], [7.491, 3.323, 5.318], [7.062, 1.902, 2.77], [5.474, 9.055, 10.904], [3.731, 7.575, 3.825], [9.792, 0.237, 1.744], [1.843, 4.706, 0.097], [9.299, 7.479, 4.78], [2.926, 6.633, 10.281], [0.431, 10.492, 8.859], [0.885, 0.144, 2.751], [10.099, 8.738, 7.872], [0.172, 3.94, 6.385], [4.76, 10.351, 1.98], [1.407, 8.644, 11.267], [9.153, 8.339, 2.181], [7.818, 10.14, 8.527], [3.51, 11.264, 11.193], [2.542, 5.591, 5.372], [7.88, 6.869, 8.472], [9.202, 3.191, 10.617], [0.429, 5.507, 3.661], [9.299, 4.043, 8.175], [3.349, 11.387, 4.743], [5.676, 5.973, 10.925], [6.749, 7.221, 5.673], [5.808, 0.96, 10.919], [10.894, 1.834, 4.21], [8.378, 5.643, 2.176], [9.576, 3.068, 2.132], [2.053, 6.771, 1.911], [10.854, 5.982, 1.166], [2.093, 1.761, 6.545], [9.271, 0.554, 10.21], [3.142, 2.509, 0.011], [9.432, 4.801, 4.305], [9.772, 8.807, 10.53], [1.407, 8.098, 5.846], [4.377, 6.912, 7.362], [6.101, 4.694, 3.36], [0.707, 2.441, 1.456], [0.89, 11.266, 0.07], [8.733, 6.11, 10.773], [8.479, 10.277, 5.425], [6.207, 7.442, 2.007], [6.093, 0.888, 5.658], [4.917, 1.459, 8.017], [4.361, 3.487, 5.895], [11.403, 6.047, 9.823], [1.981, 4.668, 8.091], [7.628, 1.719, 7.819], [1.713, 3.124, 4.388], [3.119, 1.676, 2.726], [7.291, 3.949, 0.698], [4.25, 5.013, 1.353]], "Ti": [[5.469, 10.662, 0.285], [10.805, 1.549, 2.381]]}}, "structure_relaxed_by_dft": {"cubic_cell_side_angstrom": 11.39, "positions_angstrom": {"Hf": [[6.067, 2.686, 6.683], [2.157, 1.074, 1.005], [11.09, 3.799, 4.528], [2.047, 10.221, 10.039], [0.695, 0.766, 7.708], [10.042, 6.655, 3.076], [7.411, 11.159, 6.794], [9.728, 7.152, 9.072], [3.746, 4.845, 10.772], [7.776, 3.575, 3.413], [6.214, 5.437, 1.521], [4.187, 1.628, 9.852], [2.407, 3.755, 6.292], [1.137, 6.553, 0.061], [1.675, 0.985, 4.457], [1.804, 7.103, 4.133], [9.328, 2.068, 8.792], [11.306, 4.522, 8.311], [9.7, 10.303, 9.098], [9.333, 4.625, 0.62]], "La": [[2.276, 4.149, 2.274], [7.357, 8.629, 4.095], [7.706, 8.208, 0.31], [11.086, 9.695, 1.429], [5.112, 0.738, 3.442], [3.797, 11.061, 6.905], [7.07, 4.647, 9.538], [10.738, 9.228, 5.668], [7.94, 1.395, 0.591], [4.916, 5.859, 5.298], [3.955, 7.982, 1.466], [2.233, 7.169, 7.864], [5.876, 8.23, 8.27], [8.402, 5.612, 6.33]], "O": [[4.817, 3.575, 9.637], [0.754, 11.161, 5.885], [2.46, 0.645, 8.901], [3.176, 9.301, 8.589], [9.961, 0.419, 7.592], [6.429, 4.58, 7.314], [11.361, 2.439, 8.64], [0.151, 8.188, 3.36], [7.165, 10.479, 0.89], [5.825, 9.902, 6.702], [10.524, 6.185, 7.422], [7.535, 3.257, 5.32], [7.012, 1.86, 2.761], [5.466, 9.015, 10.807], [3.728, 7.544, 3.799], [9.741, 0.23, 1.741], [1.815, 4.687, 0.072], [9.26, 7.45, 4.761], [2.958, 6.642, 10.331], [0.428, 10.443, 8.825], [0.89, 0.142, 2.712], [10.061, 8.709, 7.831], [0.162, 3.93, 6.37], [4.683, 10.267, 1.927], [1.447, 8.64, 11.289], [9.115, 8.322, 2.167], [7.774, 10.096, 8.497], [3.499, 11.256, 11.138], [2.516, 5.566, 5.336], [7.833, 6.856, 8.469], [9.125, 3.176, 10.573], [0.423, 5.493, 3.672], [9.253, 4.045, 8.167], [3.318, 11.318, 4.71], [5.681, 5.964, 10.923], [6.709, 7.205, 5.664], [5.811, 0.941, 10.846], [10.862, 1.804, 4.218], [8.348, 5.649, 2.141], [9.537, 3.052, 2.152], [2.034, 6.714, 1.924], [10.83, 5.942, 1.173], [2.082, 1.753, 6.507], [9.241, 0.557, 10.169], [3.126, 2.542, 11.369], [9.39, 4.8, 4.261], [9.76, 8.782, 10.504], [1.409, 8.09, 5.835], [4.333, 6.852, 7.356], [6.091, 4.673, 3.393], [0.684, 2.458, 1.449], [0.873, 11.263, 0.035], [8.75, 6.076, 10.726], [8.443, 10.258, 5.377], [6.196, 7.42, 2.026], [6.063, 0.883, 5.608], [4.898, 1.44, 7.97], [4.339, 3.478, 5.865], [0.018, 6.074, 9.757], [1.988, 4.635, 8.088], [7.579, 1.708, 7.8], [1.693, 3.12, 4.377], [3.101, 1.689, 2.709], [7.272, 3.91, 0.738], [4.237, 4.976, 1.363]], "Ti": [[5.453, 10.61, 0.261], [10.764, 1.529, 2.385]]}}, "run_times": ["melt and quench on the learned potential PET-MAD-S 1.6 (with VASP's single points, to correct its pressure), 6 runs (98 to 101 atoms): 5,524 to 7,568 s each on 4 vCPUs (AMD EPYC).", "r²SCAN+rVV10 relaxation in VASP, 6 runs (98 to 101 atoms): 550 to 1,043 s each on 16 vCPUs (AMD EPYC, Intel Xeon).", "r²SCAN response to a field in VASP, 4 runs (98 to 101 atoms): 1,233 to 2,279 s each on 16 vCPUs (AMD EPYC, Intel Xeon).", "r²SCAN+rVV10 force constants in VASP, 4 runs (98 to 101 atoms): 999 to 1,379 s each on 16 vCPUs (AMD EPYC, Intel Xeon).", "r²SCAN+rVV10 elastic constants in VASP, 6 runs (98 to 101 atoms): 1,649 to 2,987 s each on 16 vCPUs (AMD EPYC, Intel Xeon).", "HSE06 levels in VASP, 4 runs (98 to 101 atoms): 415 to 613 s each on 16 vCPUs (AMD EPYC, Intel Xeon).", "r²SCAN optical spectrum in VASP, 4 runs (98 to 101 atoms): 654 to 1,515 s each on 16 vCPUs (AMD EPYC, Intel Xeon)."]}